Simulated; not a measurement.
{"step": "SiFCH3* → SiCH3* + F*", "face": "hexagonal MoSi₂(10-11)", "about": "Part of a network of reactions for the thermal atomic layer deposition of MoSi2 on itself. The slab was cut from the crystal at rev-vdW-DF2's lattice (a = 4.612, c = 6.600 Å), and is 6.8 Å thick, with its lowest 45% of atoms held and Si outermost. In rev-vdW-DF2 it had the lowest surface energy, by only 0.7%, of 24 endings of 6 low-index faces that aren't polar, each in its smallest cell, at chemical potentials midway between those of the film's equilibria with its two neighbouring solids. In rev-vdW-DF2's tests of this slab with Cl, CO and an adatom, a finer k-mesh than the energies' moved an energy of adsorption by up to 0.02 eV (1.5%), a wider cell (where the site was the same) by 0.02 eV (1.3%), and more held layers by 0.03 eV (2.0%), where the percentages are of those energies' mean size. The solid MoSi2 of a cycle's reactions is the usual form, against which this one's static energy is +0.028 eV an atom in rev-vdW-DF2. The film is taken to be this form of the crystal, though it may grow in another, or be amorphous.", "method": "Plane-wave PAW DFT in our DFT code. rev-vdW-DF2 made the structures and vibrations, from starts that learned potentials proposed, and r²SCAN+rVV10, optB88-vdW and RPBE are single points on those structures. optB88-vdW is close kin to rev-vdW-DF2, so their agreement shows little, and RPBE has no dispersion, so it binds large fragments too weakly. A star marks what is adsorbed. Each fragment is alone in its cell on a clean face, where a film that grows is crowded and rough. Energies are electronic, with no zero-point energy unless they say so. The slab is Mo18Si42, with its lowest 27 atoms held, in a cell of 1.07 nm² by 22.5 Å, with a dipole correction. Its k-mesh is 2×2 shifted for structures and 3×3 for energies, which are extrapolated from a Gaussian smearing of 0.2 eV. Each energy had a search for lower electronic states. rev-vdW-DF2's also tested for a magnet, and the other methods have spin only where it found one. Wavenumbers are with the slab held still, so by the reduced mass the stretch of a bond to one of its atoms is too low, by up to about half where that atom is much the lighter. Reactants and products are each at their lowest found, and apart, from runs that aren't among those timed here. Atoms count as bonded within 1.22 times the sum of their covalent radii plus 0.1 Å, and hollows of different stacking aren't told apart.", "search": "The learned potential PET-MAD began 18 scans and 40 guesses with the bonds half made, and refined the lowest, which it also tried at 24 other places. Another learned potential climbed from 32 copies of the lowest tops. DFT tried 3 of the lowest paths, and a lower one may exist. Moves between sites and conformers are taken to be faster than the step. One calculator jumped between all these structures, which is the likely cause of any warning on its trajectory's energy.", "known_errors": ["Against 15 barriers of small molecules on Ru, Rh, Ir and NiAl, derived from measurements (three are those of functionals that match molecular beams, one of them RPBE), the mean absolute error was 0.41 eV (46% of the mean size) in rev-vdW-DF2, 0.50 (55%) in r²SCAN+rVV10, 0.35 (39%) in optB88-vdW and 0.16 (18%) in RPBE. On average rev-vdW-DF2 put the 7 from the gas 0.56 eV (77%) too low, the 5 splittings on the surface 0.29 eV (31%) too low and the 3 recombinations 0.28 eV (22%) too high. In rev-vdW-DF2, 29 differences between them of over 0.2 eV (0.87 on average) were 58% off, and 86% had the right sign. So rev-vdW-DF2 missed our pass mark (0.2 eV and 25%, with differences under 50% off and 85% right in sign). RPBE met it. Trends between faces are barely tested. No measured case had a halogen, a precursor or a large ligand, or was on Mo or a silicide.", "A random 162 steps were searched again on PET-MAD alone, about three times as hard and from another seed. In rev-vdW-DF2 its top was over 0.1 eV lower (about 14% of a typical barrier) in 24, and that much higher in 11. Only 10 of the lower ones were converged saddles that lead to the products, and those were at most 0.5 eV lower.", "As a test of the program alone, VASP made r²SCAN+rVV10 single points on the same structures for 1099 steps of smaller fragments without spin. Its barriers differed from our DFT code's by a mean 0.004 eV (0.6% of their mean size), and by at most 0.03."], "outcome": "The top is a saddle that was converged on DFT's forces, with a negative curvature along its mode. DFT relaxations from its two sides gave the structures before and after it. Those could stop at 0.05 eV/Å, so either may be a shelf and no true minimum.", "top_above_the_reactants_eV": {"rev-vdW-DF2": 0.36, "r²SCAN+rVV10": 0.42, "optB88-vdW": 0.46, "RPBE": 0.44, "range": "0.10 eV, 24% of their mean size (0.10 eV without RPBE)"}, "reaction_energy_eV": {"rev-vdW-DF2": -0.13, "r²SCAN+rVV10": -0.16, "optB88-vdW": -0.05, "RPBE": -0.15, "range": "0.11 eV, 90% of their mean size (0.11 eV without RPBE)", "signs": "agree"}, "rates": {"about": "By transition-state theory, at kT/h over the highest in free energy of the top and the two sides, with no tunnelling, diffusion or count of equivalent paths. Where two fragments meet, a constant is per site, and is to be multiplied by both coverages. The adsorbate's atoms vibrate harmonically on a rigid slab, with imaginary modes and those under 50 cm⁻¹ raised to that, which understates the entropy of what is loosely bound.", "°C": [200, 300, 400], "forward": {"rev-vdW-DF2_zero_point_change_to_the_top_eV": -0.02, "rev-vdW-DF2_prefactor_over_the_top_at_300_°C_per_s": "1.1e+12", "log10_rate_constant_per_s": {"rev-vdW-DF2": [8.3, 9.0, 9.5], "r²SCAN+rVV10": [7.7, 8.5, 9.0], "optB88-vdW": [7.3, 8.2, 8.8], "RPBE": [7.5, 8.3, 8.9], "range": [1.0, 0.8, 0.7], "range_without_RPBE": [1.0, 0.8, 0.7]}}, "backward": {"rev-vdW-DF2_zero_point_change_to_the_top_eV": 0.0, "rev-vdW-DF2_prefactor_over_the_top_at_300_°C_per_s": "9.4e+11", "log10_rate_constant_per_s": {"rev-vdW-DF2": [6.7, 7.6, 8.2], "r²SCAN+rVV10": [5.8, 6.8, 7.6], "optB88-vdW": [6.6, 7.5, 8.2], "RPBE": [5.7, 6.8, 7.6], "range": [1.0, 0.8, 0.6], "range_without_RPBE": [0.9, 0.8, 0.6]}}}, "in_rev-vdW-DF2": {"apart": {"SiFCH3*": "Si to 1 Mo and 1 Si", "SiCH3*": "Si to 2 Mo and 3 Si", "F*": "F to 1 Si"}, "along_the_path": {"before": {"eV_against_the_top_on_the_structures_mesh": -0.05, "parting_Si5–F6_Å": 1.67, "bonded": "Si to 2 Mo and 3 Si"}, "top": {"eV_against_the_top_on_the_structures_mesh": 0.0, "parting_Si5–F6_Å": 1.8, "bonded": "Si to 2 Mo and 2 Si; F to 1 Si"}, "after": {"eV_against_the_top_on_the_structures_mesh": -0.58, "parting_Si5–F6_Å": 3.12, "bonded": "Si to 2 Mo and 3 Si; F to 1 Si"}}, "at_the_top": {"bonds_to_the_slab_Å": {"Si5–Mo(s)": [2.58, 2.6], "Si5–Si(s)": [2.62, 2.84], "F6–Si(s)": [2.1]}, "own_bonds_Å": {"C1–H2": 1.1, "C1–H3": 1.1, "C1–H4": 1.1, "C1–Si5": 1.89, "Si5–F6": 1.8}, "bader_charge_e": -0.28, "bader_charges_e": {"C1": -0.71, "H2": 0.04, "H3": 0.02, "H4": 0.03, "Si5": 1.22, "F6": -0.88}, "work_function_eV": {"clean": 5.07, "with_it": 4.79}, "d_band_centre_of_the_bonded_atoms_when_clean_eV": -0.19, "largest_move_of_a_slab_atom_Å": 0.15, "wavenumbers_cm-1": "78i 109 157 163 182 201 225 302 479 678 749 780 1226 1391 1396 2935 3009 3039", "structure_Å": "C1 0.00 0.00 2.29; H2 -0.16 0.81 3.03; H3 -0.92 -0.60 2.22; H4 0.82 -0.64 2.65; Si5 0.53 0.76 0.65; F6 1.94 1.61 1.39; Mo(s) 1.42 -0.31 -1.54; Mo(s) 0.00 2.50 -1.18; Si(s) 2.48 1.97 -0.61; Si(s) -2.20 1.19 -0.02"}}, "run_times": ["a search for a fragment's poses with the learned potential PET-MAD (66 atoms): 564 s on 16 vCPUs (Intel Xeon).", "a search for a step's saddles with the learned potential PET-MAD (66 atoms): 916 s on 16 vCPUs (AMD EPYC).", "rev-vdW-DF2 search for a saddle and its ends in our DFT code, with the learned potential PET-MAD choosing the steps (66 atoms): 569 s on 16 vCPUs (AMD EPYC).", "rev-vdW-DF2 relaxation of a slab in our DFT code (60 atoms): 35 s on 16 vCPUs (Intel Xeon).", "rev-vdW-DF2 single point on a slab in our DFT code, with a search for lower electronic states, 3 runs (60 to 66 atoms): 17 to 202 s each on 16 vCPUs (AMD EPYC).", "r²SCAN+rVV10 single point on a slab in our DFT code, with a search for lower electronic states, 2 runs (60 to 66 atoms): 61 to 103 s each on 16 vCPUs (AMD EPYC).", "optB88-vdW single point on a slab in our DFT code, with a search for lower electronic states, 2 runs (60 to 66 atoms): 29 to 101 s each on 16 vCPUs (AMD EPYC, Intel Xeon).", "RPBE single point on a slab in our DFT code, with a search for lower electronic states, 2 runs (60 to 66 atoms): 29 to 34 s each on 16 vCPUs (AMD EPYC, Intel Xeon).", "searches for saddles and their ends with a learned potential, and not DFT (66 atoms): 6 s on one shared H100.", "rev-vdW-DF2 force constants of an adsorbate by finite differences in our DFT code (66 atoms): 527 s on 16 vCPUs (Intel Xeon)."]}